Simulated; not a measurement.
{"formula": "MgFe2O4", "space_group": "Imma", "property": "the electronic and static permittivities, Born charges and optical vibrations at Γ", "method": {"name": "the dielectric response, starting from the crystal as relaxed in HSE06+D3", "program": "our DFT code", "run_in": "HSE06+D3", "as_run": ["Our DFT code calculated the response to a field and the vibrations at Γ by perturbation theory in HSE06+D3, for the relaxed crystal, in its magnetic order. The force constants come from a coarser k-mesh than usual, on which soft polar vibrations come out too soft."], "by_quantity": ["birefringence: HSE06+D3, of the electrons alone, at long wavelengths; in size", "refractive index: HSE06+D3, of the electrons alone, at long wavelengths"], "in_general": "Perturbation theory gives the electronic permittivity and, except in most magnets, the Born charges. Where it can't take the ground state's functional, another stands in. Harmonic vibrations give the ions' part. Against measurements, r²SCAN's electronic permittivity was typically 5% off (HSE06's 2%), at worst 31% high or 66% low, and the top frequency 3%. Across 120 crystals, r²SCAN's static permittivity was typically 4% off below 20, and 21% above. Our DFT code gives the electrons' response and force constants. A repeat uses VASP. Our own scripts take slopes where runs give only forces or Berry phases, impose symmetry and sum rules, find the modes, and apply Gonze and Lee's formulas.", "caveats": ["The real crystal is a cubic spinel that is mostly inverse, with Mg and Fe mixed on the octahedral sites. This is an ordered model of the wholly inverse one, in Imma, whose a and b axes lie at 45° to the cube's."]}, "notes": ["Our DFT code calculated the response to a field and the vibrations at Γ by perturbation theory in HSE06+D3, for the relaxed crystal, in its magnetic order. The force constants come from a coarser k-mesh than usual, on which soft polar vibrations come out too soft."], "caution": "Some of these results are doubtful; see the notes after them.", "values": {"electronic_permittivity": 4.68, "static_permittivity": 13.6, "refractive_index": 2.164, "birefringence": 0.067, "lowest_optical_vibration_at_Γ_in_cm⁻¹": 146, "highest_vibration_at_Γ_without_the_longitudinal_shift_in_cm⁻¹": 736, "highest_vibration_at_Γ_with_the_longitudinal_shift_in_cm⁻¹": 754}, "structure": {"cell": {"a": 5.875, "b": 5.877, "c": 8.292}, "sites": [["Mg", "4a", 0, 0, 0], ["Fe", "4c", 0.25, 0.25, 0.25], ["Fe", "4e", 0, 0.25, 0.6196], ["O", "8h", 0, 0.0131, 0.2486], ["O", "8i", 0.2413, 0.25, 0.0117]], "relaxed_in": "HSE06+D3", "starting_structure": "a guess, made by putting its elements into the structure of NiFe2O4 from the Materials Project"}, "notes_on_the_results": {"notes": ["Electronic permittivity ε∞, with the ions held: 4.53 along a, 4.69 along b and 4.82 along c, with a mean of 4.68. Well below the gap and above the vibrations, the mean gives a refractive index of 2.164, and the birefringence is 0.067.", "Born charges in e, as means over directions: Mg +2.16 (principal values +1.82, +2.26 and +2.38), Fe1 +3.78 (principal values +3.34, +3.39 and +4.60), Fe2 +3.19 (principal values +2.83, +3.28 and +3.47), O1 −2.39 (principal values −3.29, −2.29 and −1.59), O2 −2.17 (principal values −3.22, −1.85 and −1.46).", "Static permittivity, with the ions free and the cell held: 16.2 along a, 11.8 along b and 12.9 along c, with a mean of 13.6. Of the 8.97 that the ions add to the mean, 2.50 comes from the vibration at 329 cm⁻¹ (kinetic energy 79% O and 17% Fe), 1.47 from that at 392 cm⁻¹ (58% O and 32% Fe) and 0.79 from that at 399 cm⁻¹ (50% O and 43% Fe). The lowest vibration that adds 0.1 or more is at 156 cm⁻¹ (72% Fe, 16% Mg and 12% O), and adds 0.60. The polar vibrations' mean frequency, weighted by what each adds and taken over inverse squares, is 317 cm⁻¹.", "Optical vibrations at Γ, without the longitudinal shift, run from 146 to 736 cm⁻¹, and number 39. The lowest one's kinetic energy is 84% Fe and 10% Mg, and the highest one's 100% O. With the field that a long polar wave brings, the highest frequency in any direction is 754 cm⁻¹, and that vibration's kinetic energy is 81% O and 15% Fe."], "on_the_method": {"caveats": ["D3's coefficients change steeply with this crystal's size, which may have given it a false cell, energy, modulus or magnetic order."]}}, "run_times": {"this_calculation": ["Our DFT code, HSE06+D3 DFPT Γ-point phonons with their ground state (14 atoms, 3×3×3 k-mesh, spin-polarised): 19 min on 16 vCPUs (AMD EPYC).", "Our DFT code, HSE06 single point (14 atoms, 4×4×4 k-mesh, spin-polarised): 27 s on 16 vCPUs (Intel Xeon).", "Our DFT code, HSE06 DFPT permittivity and Born charges with their ground state (14 atoms, 4×4×4 k-mesh, spin-polarised): 11 min on 32 vCPUs (AMD EPYC).", "Together these used 11 vCPU-hours."]}}